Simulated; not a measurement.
{"material": "amorphous Y₆₄Lu₃₆ oxide", "family": "amorphous high-κ oxides", "design": {"base": "Y", "second": "Lu", "second_percent": 36, "third": null, "third_percent": 0, "fourth": null, "fourth_percent": 0, "nitrogen": 0}, "nominal_atomic_percent": {"Lu": 14.4, "O": 60.0, "Y": 25.6}, "method": "One cell of this glass, which learned potentials quenched from the melt and DFT then relaxed. One cell's values scatter about the glass's. Springs kept the hot anions from pairing. So fast a quench leaves more disorder than a real glass has, and the composition may really crystallise or unmix. VASP then calculated the cells in r²SCAN+rVV10 at one k-point, without spin. A cell counts as relaxed if no force is over 0.15 eV/Å. A learned potential proposes how the ions follow a strain or a field, and directions in which it slides are pinned. That can leave one cell's modulus a fifth too high. The moduli are Voigt's averages, an upper bound. Neighbours are counted within 1.32 times the cation's usual distance to its three nearest anions, and their means are over the cations. The mean bond length averages each kind of bond's median. The formation energy is from the elements' crystals and molecules, whose runs had their own cutoff and k-meshes, with no correction. The electrons' responses are plain r²SCAN's. The spectrum is of independent electrons on a finer mesh, with the empty bands raised by HSE06's shift. Tauc's line is fitted where α is 30,000 to 200,000 per cm, and no gap is given where it ends well below the cells' lowest transitions. The index is at 633 nm, from ε∞ in a finite field, with that spectrum's dispersion.", "check_against_measurements": {"summary": "Against measurements on dense films and bulk glasses of oxides and oxynitrides, this method's mean error, and its root-mean-square error in a change, were: density 1% low and 5% (45 cases); Young's modulus 18% low and 21% (29 cases); index 1% high and 3% (34 cases); dielectric constant κ 3% low and 37% (76 cases); Tauc gap 13% low and 23% (31 cases, and 1 with no value). Over amorphous materials of all sorts, they were 1% high and 2% for 50 bond lengths, and 1% high and 13% for 53 coordination numbers. No formation energy or thermal conductivity was compared.", "properties": {"density": {"bar": "met", "least_change_taken_as_resolved": "12%"}, "Young's modulus": {"bar": "missed, with an error in a change of 21% (23% among films), against a bar of 11% and 64% for predicting no change", "least_change_taken_as_resolved": "26%"}, "refractive index": {"bar": "missed, with an error in a change of 4.1% among films, against a bar of 3.5% and 19% for predicting no change", "least_change_taken_as_resolved": "7%"}, "dielectric constant κ": {"bar": "missed, with an error in a change of 37% (45% among films), against a bar of 15% and 90% for predicting no change", "least_change_taken_as_resolved": "57%"}, "Tauc gap": {"bar": "missed, with an error in a change of 23%, against a bar of 9% and 39% for predicting no change", "least_change_taken_as_resolved": "26%"}, "mean bond length": {"bar": "missed, with an error in a change of 2.7% among films, against a bar of 2% and 22% for predicting no change", "least_change_taken_as_resolved": "4%"}, "mean coordination number": {"bar": "missed, with an error in a change of 13% (15% among films), against a bar of 10% and 69% for predicting no change", "least_change_taken_as_resolved": "17%"}}}, "atoms_in_the_cell": {"Lu": 14, "O": 60, "Y": 26}, "density_g_per_cm3": 6.601, "youngs_modulus_gpa": 132.375, "mean_coordination": 6.0, "mean_bond_length_angstrom": 2.257, "formation_energy_ev_per_atom": -3.81, "static_dielectric_constant": 17.898, "refractive_index": 1.995, "tauc_gap_ev": 5.272, "bulk_modulus_gpa": 114.221, "shear_modulus_gpa": 50.647, "electronic_dielectric_constant": 3.867, "hse06_gap_between_levels_at_gamma_ev": 5.026, "failures": [], "structure_from_the_learned_potential": {"cubic_cell_side_angstrom": 11.282, "positions_angstrom": {"Lu": [[3.782, 1.812, 3.145], [9.797, 6.198, 3.38], [8.526, 4.27, 9.343], [8.011, 8.779, 4.582], [10.025, 0.406, 4.415], [0.763, 3.204, 3.21], [11.259, 5.26, 0.57], [3.923, 7.316, 6.354], [7.223, 9.973, 10.864], [10.509, 9.33, 6.777], [0.646, 2.746, 9.152], [10.162, 3.178, 6.417], [9.486, 1.951, 0.916], [6.516, 2.265, 6.21]], "O": [[2.873, 3.666, 4.225], [0.346, 5.235, 4.214], [10.24, 3.915, 2.101], [3.673, 5.546, 10.199], [8.715, 1.958, 5.35], [6.055, 9.643, 1.314], [9.425, 5.584, 10.775], [10.851, 7.084, 1.756], [2.063, 6.519, 5.855], [2.176, 2.112, 7.865], [0.267, 7.74, 7.87], [9.867, 7.619, 5.199], [3.264, 10.774, 7.489], [4.806, 3.587, 1.823], [0.778, 4.434, 7.45], [2.133, 2.271, 1.742], [5.517, 6.75, 1.434], [9.323, 4.808, 5.263], [6.833, 7.773, 6.317], [0.269, 2.102, 5.276], [8.37, 7.742, 2.75], [7.812, 5.187, 2.541], [3.286, 8.763, 11.102], [5.148, 0.961, 1.738], [2.601, 7.938, 2.7], [9.929, 2.724, 8.443], [6.629, 4.092, 4.873], [0.688, 6.898, 10.481], [7.756, 1.924, 2.193], [10.879, 1.298, 2.6], [4.695, 2.706, 7.235], [6.072, 9.681, 4.2], [6.091, 0.211, 7.231], [1.784, 5.064, 1.778], [2.873, 0.508, 4.72], [4.534, 2.847, 10.218], [11.173, 1.516, 10.8], [0.377, 9.761, 10.743], [4.565, 6.502, 4.27], [9.121, 9.452, 8.653], [9.281, 5.931, 7.911], [0.28, 10.4, 5.227], [3.592, 9.002, 5.039], [8.745, 10.217, 6.003], [3.327, 7.826, 8.46], [5.869, 0.381, 10.397], [7.153, 3.958, 7.674], [8.603, 8.27, 11.191], [2.776, 0.189, 10.288], [6.62, 5.647, 10.059], [0.358, 10.77, 8.01], [6.172, 8.851, 9.415], [1.246, 4.238, 10.388], [3.906, 5.351, 7.407], [5.601, 1.257, 4.485], [8.965, 11.102, 0.281], [8.748, 10.438, 3.26], [2.921, 10.855, 2.148], [0.409, 9.806, 2.17], [8.097, 2.846, 10.843]], "Y": [[4.649, 10.822, 5.622], [7.654, 6.443, 0.714], [9.649, 9.211, 1.648], [6.151, 2.314, 0.38], [1.138, 0.389, 1.04], [5.663, 5.066, 3.098], [5.205, 4.383, 8.835], [4.817, 7.377, 10.359], [9.971, 7.408, 9.529], [4.255, 10.722, 0.433], [1.394, 8.196, 0.878], [3.094, 3.946, 0.412], [4.805, 8.305, 2.919], [7.659, 5.689, 6.408], [4.303, 1.062, 8.745], [10.29, 11.046, 9.729], [1.929, 9.825, 3.807], [6.728, 0.071, 2.903], [8.371, 3.398, 3.638], [2.139, 9.635, 9.107], [2.822, 3.744, 6.434], [7.178, 9.578, 7.595], [1.546, 0.559, 6.47], [2.347, 5.967, 3.709], [11.192, 6.172, 6.275], [1.973, 6.054, 8.875]]}}, "structure_relaxed_by_dft": {"cubic_cell_side_angstrom": 11.29, "positions_angstrom": {"Lu": [[3.837, 1.894, 3.186], [9.796, 6.184, 3.382], [8.536, 4.294, 9.353], [7.985, 8.785, 4.577], [10.037, 0.401, 4.413], [0.766, 3.198, 3.205], [0.01, 5.3, 0.581], [3.977, 7.319, 6.361], [7.254, 9.98, 10.854], [10.492, 9.34, 6.796], [0.655, 2.76, 9.147], [10.152, 3.176, 6.428], [9.505, 1.981, 0.918], [6.536, 2.255, 6.228]], "O": [[2.895, 3.677, 4.249], [0.338, 5.225, 4.243], [10.239, 3.947, 2.099], [3.696, 5.526, 10.206], [8.705, 1.945, 5.347], [6.078, 9.654, 1.296], [9.457, 5.612, 10.785], [10.89, 7.115, 1.778], [2.087, 6.472, 5.896], [2.196, 2.115, 7.859], [0.283, 7.757, 7.885], [9.839, 7.617, 5.229], [3.255, 10.779, 7.465], [4.825, 3.594, 1.828], [0.762, 4.43, 7.473], [2.174, 2.216, 1.764], [5.517, 6.762, 1.419], [9.308, 4.804, 5.266], [6.752, 7.778, 6.318], [0.268, 2.108, 5.281], [8.359, 7.733, 2.749], [7.81, 5.186, 2.54], [3.297, 8.752, 11.072], [5.108, 0.947, 1.725], [2.56, 7.899, 2.724], [9.923, 2.688, 8.46], [6.627, 4.098, 4.865], [0.727, 6.943, 10.503], [7.741, 1.921, 2.187], [10.875, 1.324, 2.603], [4.696, 2.715, 7.242], [6.038, 9.689, 4.177], [6.075, 0.214, 7.22], [1.785, 4.974, 1.824], [2.862, 0.502, 4.671], [4.532, 2.831, 10.231], [11.199, 1.532, 10.824], [0.379, 9.805, 10.752], [4.563, 6.528, 4.25], [9.103, 9.48, 8.688], [9.281, 5.958, 7.91], [0.276, 10.4, 5.246], [3.573, 9.006, 5.049], [8.72, 10.222, 6.017], [3.339, 7.833, 8.454], [5.899, 0.385, 10.373], [7.173, 3.955, 7.662], [8.623, 8.266, 11.205], [2.775, 0.189, 10.273], [6.652, 5.619, 10.066], [0.356, 10.804, 8.017], [6.182, 8.839, 9.419], [1.27, 4.263, 10.394], [3.954, 5.36, 7.418], [5.619, 1.268, 4.478], [8.986, 11.125, 0.293], [8.733, 10.44, 3.267], [2.907, 10.638, 2.063], [0.361, 9.85, 2.206], [8.096, 2.868, 10.855]], "Y": [[4.635, 10.833, 5.605], [7.667, 6.447, 0.715], [9.647, 9.219, 1.658], [6.158, 2.298, 0.374], [1.153, 0.376, 1.041], [5.666, 5.097, 3.089], [5.216, 4.37, 8.852], [4.83, 7.366, 10.365], [9.992, 7.435, 9.548], [4.267, 10.713, 0.391], [1.415, 8.275, 0.887], [3.103, 3.916, 0.406], [4.763, 8.332, 2.882], [7.648, 5.698, 6.406], [4.294, 1.062, 8.739], [10.294, 11.1, 9.728], [1.907, 9.805, 3.82], [6.717, 0.063, 2.879], [8.355, 3.394, 3.641], [2.129, 9.632, 9.094], [2.825, 3.78, 6.449], [7.154, 9.594, 7.599], [1.547, 0.567, 6.464], [2.34, 5.953, 3.731], [11.207, 6.175, 6.293], [1.991, 6.076, 8.888]]}}, "run_times": ["melt and quench on the learned potential PET-MAD-S 1.6 (with VASP's single points, to correct its pressure), 6 runs (100 atoms): 8,346 to 21,995 s each on 4 vCPUs (AMD EPYC).", "r²SCAN+rVV10 relaxation in VASP, 6 runs (100 atoms): 1,856 to 4,760 s each on 16 vCPUs (AMD EPYC).", "r²SCAN response to a field in VASP, 4 runs (100 atoms): 1,963 to 5,810 s each on 16 vCPUs (AMD EPYC, Intel Xeon).", "r²SCAN+rVV10 force constants in VASP, 4 runs (100 atoms): 876 to 1,815 s each on 16 vCPUs (AMD EPYC).", "r²SCAN+rVV10 elastic constants in VASP, 6 runs (100 atoms): 1,490 to 3,581 s each on 16 vCPUs (AMD EPYC, Intel Xeon).", "HSE06 levels in VASP, 4 runs (100 atoms): 759 to 1,000 s each on 16 vCPUs (AMD EPYC).", "r²SCAN optical spectrum in VASP, 4 runs (100 atoms): 1,526 to 1,884 s each on 16 vCPUs (AMD EPYC, Intel Xeon)."]}